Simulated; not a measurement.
{"material": "amorphous SiO₂/largely crystalline HfO₂ with an oxide layer of 75% Tm and 25% Po", "family": "dipole layers between amorphous silica and largely crystalline hafnia", "design": {"dopant": "Po", "codopant": "Tm", "share": 75}, "added_cations_1e14_per_cm2": {"Po": 1.81, "Tm": 5.44}, "method": "Learned potentials made this structure. NEP89 quenched the two films, and PET-MAD relaxed them, and then, with every mass set to 25 u, melted the middle of the stack at 5000 K, held it at 3200 K for 4.5 ps, cooled it to 1400 K in 9 ps and then to 100 K, and relaxed it. r²SCAN in our DFT code at 500 eV (PAW, Γ point, dipole correction) then relaxed it for up to 12 steps, towards 0.12 eV/Å. Atoms tagged 0 stayed where the potentials put them, and those tagged 2 moved as one body. The undoped stacks' and crystalline oxides' values were calculated beforehand in our DFT code, with the same PAW files. A threshold shift is the vacuum step of a blank, which is the same stack with a layer of HfO₂, less this stack's. The learned potential is poor for open 4f shells, so it melted Lu in place of Tm, and only the DFT relaxation tells the two apart. There Tm is trivalent, with its 4f electrons held in the core, so their levels are left out of the gap.", "check_against_measurements": "This method missed its check: for six elements, differences between mean shifts were 0.32 V off, where 0.25 was allowed and predicting no change gives 0.44. That supports a large change's direction, and not its size. The other quantities are unchecked. No measured shift was compared for Po. No measured shift was compared for Tm.", "limits": "There is no silicon channel, gate metal or fixed charge, and the layer was put at the interface by hand. The potentials have no explicit long-range electrostatics. PET-MAD's energies favour large dipoles more than r²SCAN's do, so it probably exaggerates differences between layers. The slab's free faces can set its gap. The melt's height is fixed by an assumed volume for each oxide, which the added thickness mostly repeats.", "note": "This is one small glass. Its step scatters from glass to glass by 0.6 to 1.2 V, depending on the layer, so only the mean of many is a prediction. A state's shares are as our DFT code divides it among the atoms, and another division would give other shares.", "caution": "Some of these results are doubtful; see the notes after them.", "zero_of_the_shifts": "The blank only adds HfO₂ to HfO₂, which should shift nothing, yet its vacuum step lies 0.26 ± 0.05 V from that of the stack with no layer, for an unknown cause. So the zero of these shifts is unsure by about that much, and those from the blank were mostly more negative than the measured ones.", "threshold_shift_of_all_cells_V": {"mean": -0.529, "standard_error": 0.073, "cells": 125, "mean_from_the_stack_with_no_layer": -0.262}, "r2SCAN": {"vacuum_step_hafnia_less_silica_eV": -0.063, "slab_gap_eV": 3.225, "highest_filled_state_shares": {"O": 0.94, "Si": 0.0, "Hf": 0.04, "Tm": 0.02, "Po": 0.01}, "lowest_empty_state_shares": {"O": 0.49, "Si": 0.04, "Hf": 0.01, "Tm": 0.02, "Po": 0.44}, "threshold_shift_V": -1.332, "largest_force_left_eV_per_angstrom": 0.116, "dopants": {"Po": {"effective_coordination_number": 3.35, "oxygen_bond_angstrom": 2.035, "share_of_its_oxygens_on_Si": 0.14, "share_of_its_oxygens_on_Hf": 0.57}, "Tm": {"effective_coordination_number": 5.46, "oxygen_bond_angstrom": 2.213, "share_of_its_oxygens_on_Si": 0.44, "share_of_its_oxygens_on_Hf": 0.72}}, "Si_O_Si_bridges": 39, "oxygens_on_one_Si": 18, "O_O_bonds": 0}, "structure_from_the_learned_potentials": {"cell_angstrom": [10.5, 10.5, 29.0], "elements": "O O Si O Si O O O O O Si Si O O O O O O O Si O O Si O O O O O Si O O O O Si O Si O Si O O Si O O O Si O O O Si O Si Si Si Si Si O O O O O O O O O Si Si Si Si O Si O Si O O O Hf O O O O O O O Hf Hf O O O O O Hf Hf O O O O O O Hf Hf O O Hf O Hf O O Hf Hf O Hf Hf O O Hf O Hf O O Hf O O O O O O Hf O Hf O O Hf O O O Hf O Hf Hf O O Hf Hf O O Tm Po O O O O O O O Tm Tm Tm O Po Tm O O O O Tm", "tags": "111011001000011111000100110010101011101010011011010000000011000001111111212212121112222111212211112111111221122112221222212122221122111211222112111111111111111111111", "positions_angstrom": [[2.4, 3.322, 11.873], [10.16, 4.191, 9.277], [1.143, 0.615, 9.127], [2.556, 7.418, 8.643], [2.272, 1.735, 11.757], [9.202, 9.126, 11.592], [2.048, 0.667, 7.816], [3.734, 3.728, 5.882], [1.335, 9.623, 9.738], [0.396, 8.59, 7.598], [4.088, 7.032, 8.292], [5.14, 9.681, 6.763], [4.251, 5.845, 7.205], [3.704, 1.026, 11.654], [4.314, 9.006, 11.271], [2.699, 7.733, 16.998], [0.287, 7.248, 9.91], [6.678, 5.71, 16.247], [7.866, 5.01, 7.493], [4.957, 4.532, 6.566], [5.914, 10.472, 7.965], [8.032, 0.059, 9.465], [1.022, 4.642, 8.456], [4.654, 8.32, 7.502], [7.642, 3.023, 16.533], [6.617, 8.668, 10.1], [7.579, 8.41, 7.794], [7.849, 2.363, 8.232], [0.48, 1.66, 14.261], [9.134, 9.117, 5.721], [1.418, 1.164, 13.021], [1.551, 3.405, 7.544], [7.561, 4.27, 9.856], [1.189, 8.236, 8.946], [7.973, 7.843, 16.49], [2.501, 4.827, 11.294], [5.641, 8.408, 15.394], [7.139, 3.821, 8.312], [3.87, 6.688, 13.819], [9.204, 5.132, 5.35], [4.895, 5.913, 12.876], [6.347, 9.361, 5.688], [3.873, 10.435, 6.09], [2.136, 4.905, 9.66], [7.048, 9.035, 15.756], [7.524, 7.031, 5.607], [5.928, 7.033, 12.071], [10.187, 1.028, 8.54], [2.306, 0.413, 6.232], [1.495, 1.582, 10.336], [7.704, 5.474, 5.944], [7.001, 9.549, 8.788], [0.225, 5.644, 5.738], [2.143, 3.384, 6.002], [7.676, 8.526, 6.168], [5.615, 3.677, 7.783], [6.231, 4.824, 5.538], [2.024, 1.841, 5.499], [4.869, 6.845, 9.67], [8.971, 2.198, 10.606], [0.423, 7.21, 5.282], [0.58, 5.734, 7.331], [1.295, 9.807, 5.566], [1.266, 4.502, 5.173], [0.193, 8.676, 6.006], [5.372, 7.902, 10.806], [9.06, 3.847, 10.451], [8.778, 1.439, 9.172], [9.333, 6.764, 13.144], [8.949, 4.039, 16.514], [7.388, 10.448, 16.464], [4.501, 10.283, 12.354], [9.117, 6.862, 21.992], [8.793, 5.098, 17.835], [7.368, 9.615, 23.766], [5.62, 8.326, 23.386], [5.507, 7.639, 18.141], [2.122, 4.342, 21.802], [3.803, 5.454, 20.167], [3.871, 1.932, 23.825], [9.187, 0.805, 18.028], [3.891, 2.916, 19.98], [6.076, 0.126, 12.474], [9.124, 3.083, 23.39], [0.369, 0.498, 22.292], [5.625, 4.334, 21.806], [0.373, 1.932, 23.819], [0.256, 2.928, 19.55], [3.95, 3.746, 15.685], [7.51, 2.926, 19.513], [9.118, 8.327, 23.385], [9.339, 9.455, 19.529], [3.865, 9.616, 23.76], [7.369, 7.174, 23.813], [2.224, 0.176, 18.166], [10.341, 9.171, 17.684], [0.639, 8.556, 15.243], [3.563, 8.13, 19.725], [7.369, 5.743, 22.286], [7.183, 1.269, 18.164], [7.818, 8.148, 19.264], [6.031, 5.12, 13.718], [7.206, 6.606, 18.081], [0.42, 0.365, 20.066], [3.799, 6.626, 18.477], [3.866, 7.176, 23.812], [3.869, 4.371, 23.758], [1.985, 9.373, 19.769], [0.586, 1.486, 18.103], [0.365, 9.617, 23.757], [3.868, 5.745, 22.286], [5.712, 4.001, 16.37], [7.321, 5.476, 20.049], [7.373, 1.93, 23.827], [3.87, 0.498, 22.298], [0.371, 4.373, 23.754], [2.057, 4.12, 19.655], [5.623, 9.585, 21.808], [2.12, 6.864, 21.988], [5.624, 3.08, 23.393], [2.122, 1.612, 22.004], [7.426, 0.195, 19.972], [5.619, 6.858, 21.996], [2.298, 2.709, 17.99], [2.117, 9.588, 21.802], [9.122, 4.337, 21.803], [2.122, 3.084, 23.388], [5.622, 1.609, 22.011], [5.681, 3.927, 19.747], [0.393, 8.244, 19.976], [9.12, 1.613, 22.006], [7.371, 0.495, 22.299], [0.366, 5.354, 20.166], [9.418, 4.52, 11.843], [3.756, 9.903, 13.709], [2.118, 8.328, 23.382], [9.004, 4.915, 15.121], [3.849, 1.373, 18.624], [0.368, 5.747, 22.28], [7.374, 4.371, 23.761], [9.113, 9.588, 21.806], [9.196, 4.244, 19.727], [0.1, 5.143, 13.551], [0.37, 7.177, 23.808], [0.673, 3.286, 14.282], [7.514, 6.477, 14.494], [9.094, 7.237, 11.112], [3.812, 0.207, 20.24], [10.319, 3.274, 16.921], [1.152, 5.771, 15.221], [4.042, 5.237, 11.647], [5.486, 2.61, 17.942], [0.797, 1.093, 15.794], [9.493, 1.015, 14.02], [5.692, 9.19, 19.662], [9.645, 10.09, 15.835], [8.096, 10.47, 12.732], [2.237, 5.293, 17.996], [0.686, 7.305, 16.781], [1.932, 3.964, 16.146], [5.367, 5.109, 18.148], [7.976, 9.123, 14.375], [5.43, 0.159, 18.176], [1.447, 5.661, 12.192], [3.587, 8.325, 14.953]]}, "structure_after_r2SCAN": {"cell_angstrom": [10.5, 10.5, 29.0], "elements": "O O Si O Si O O O O O Si Si O O O O O O O Si O O Si O O O O O Si O O O O Si O Si O Si O O Si O O O Si O O O Si O Si Si Si Si Si O O O O O O O O O Si Si Si Si O Si O Si O O O Hf O O O O O O O Hf Hf O O O O O Hf Hf O O O O O O Hf Hf O O Hf O Hf O O Hf Hf O Hf Hf O O Hf O Hf O O Hf O O O O O O Hf O Hf O O Hf O O O Hf O Hf Hf O O Hf Hf O O Tm Po O O O O O O O Tm Tm Tm O Po Tm O O O O Tm", "tags": "111011001000011111000100110010101011101010011011010000000011000001111111212212121112222111212211112111111221122112221222212122221122111211222112111111111111111111111", "positions_angstrom": [[2.449, 3.369, 11.711], [10.162, 4.177, 9.267], [1.087, 0.603, 9.08], [2.556, 7.418, 8.643], [2.216, 1.804, 11.559], [9.321, 9.322, 11.341], [2.048, 0.667, 7.816], [3.734, 3.728, 5.882], [1.334, 9.637, 9.724], [0.396, 8.59, 7.598], [4.088, 7.032, 8.292], [5.14, 9.681, 6.763], [4.251, 5.845, 7.205], [3.579, 1.029, 11.237], [4.298, 9.005, 11.147], [2.527, 8.06, 16.69], [0.285, 7.242, 9.868], [6.611, 6.044, 15.896], [7.866, 5.01, 7.493], [4.957, 4.532, 6.566], [5.914, 10.472, 7.965], [7.956, 0.104, 9.509], [1.022, 4.642, 8.456], [4.654, 8.32, 7.502], [7.503, 3.325, 16.122], [6.654, 8.643, 10.102], [7.579, 8.41, 7.794], [7.849, 2.363, 8.232], [0.392, 1.866, 13.98], [9.134, 9.117, 5.721], [1.403, 1.27, 12.848], [1.551, 3.405, 7.544], [7.536, 4.265, 9.843], [1.189, 8.236, 8.946], [7.874, 8.201, 16.04], [2.488, 4.884, 11.194], [5.513, 8.637, 14.97], [7.139, 3.821, 8.312], [3.767, 6.809, 13.707], [9.204, 5.132, 5.35], [4.781, 5.949, 12.845], [6.347, 9.361, 5.688], [3.873, 10.435, 6.09], [2.177, 4.95, 9.564], [6.892, 9.346, 15.286], [7.524, 7.031, 5.607], [5.912, 7.046, 12.083], [10.116, 0.924, 8.453], [2.306, 0.413, 6.232], [1.304, 1.688, 10.215], [7.704, 5.474, 5.944], [7.001, 9.549, 8.788], [0.225, 5.644, 5.738], [2.143, 3.384, 6.002], [7.676, 8.526, 6.168], [5.615, 3.677, 7.783], [6.231, 4.824, 5.538], [2.024, 1.841, 5.499], [4.92, 6.833, 9.638], [8.959, 2.188, 10.578], [0.423, 7.21, 5.282], [0.58, 5.734, 7.331], [1.295, 9.807, 5.566], [1.266, 4.502, 5.173], [0.193, 8.676, 6.006], [5.376, 7.891, 10.786], [9.038, 3.858, 10.423], [8.771, 1.43, 9.142], [9.276, 6.982, 12.844], [8.808, 4.327, 16.147], [7.208, 10.776, 15.955], [4.469, 10.427, 12.049], [8.97, 7.178, 21.547], [8.685, 5.412, 17.431], [7.221, 9.93, 23.32], [5.473, 8.641, 22.941], [5.373, 7.939, 17.724], [1.975, 4.658, 21.357], [3.677, 5.743, 19.739], [3.724, 2.248, 23.379], [9.024, 1.042, 17.57], [3.759, 3.213, 19.543], [6.018, 0.35, 12.031], [8.977, 3.399, 22.945], [0.222, 0.814, 21.846], [5.478, 4.649, 21.36], [0.226, 2.248, 23.374], [0.095, 3.22, 19.145], [3.798, 4.0, 15.302], [7.373, 3.241, 19.051], [8.971, 8.642, 22.939], [9.186, 9.764, 19.137], [3.718, 9.932, 23.315], [7.222, 7.49, 23.367], [2.105, 0.466, 17.738], [10.256, 9.441, 17.317], [0.496, 8.778, 14.88], [3.435, 8.419, 19.331], [7.222, 6.058, 21.841], [7.028, 1.574, 17.71], [7.678, 8.482, 18.825], [5.863, 5.114, 13.705], [7.071, 6.913, 17.704], [0.283, 0.667, 19.624], [3.675, 6.914, 18.081], [3.72, 7.492, 23.367], [3.722, 4.687, 23.312], [1.853, 9.653, 19.329], [0.425, 1.739, 17.719], [0.218, 9.933, 23.311], [3.721, 6.061, 21.841], [5.596, 4.33, 15.866], [7.157, 5.795, 19.598], [7.226, 2.246, 23.382], [3.723, 0.814, 21.853], [0.224, 4.688, 23.308], [1.901, 4.41, 19.247], [5.476, 9.9, 21.362], [1.973, 7.18, 21.543], [5.477, 3.396, 22.947], [1.975, 1.928, 21.558], [7.274, 0.522, 19.535], [5.472, 7.174, 21.55], [2.124, 2.991, 17.618], [1.97, 9.904, 21.357], [8.975, 4.653, 21.357], [1.975, 3.4, 22.943], [5.476, 1.925, 21.565], [5.528, 4.233, 19.285], [0.248, 8.548, 19.592], [8.973, 1.928, 21.561], [7.224, 0.811, 21.854], [0.225, 5.656, 19.719], [9.319, 4.542, 11.8], [3.76, 10.195, 13.452], [1.971, 8.644, 22.936], [8.872, 5.202, 14.763], [3.716, 1.681, 18.183], [0.222, 6.063, 21.835], [7.227, 4.686, 23.315], [8.966, 9.903, 21.36], [9.059, 4.523, 19.305], [-0.004, 5.342, 13.344], [0.223, 7.492, 23.363], [0.609, 3.483, 13.97], [7.387, 6.806, 14.147], [9.054, 7.466, 10.904], [3.688, 0.507, 19.788], [10.16, 3.536, 16.538], [1.026, 6.035, 14.952], [4.015, 5.314, 11.563], [5.346, 2.92, 17.486], [0.65, 1.305, 15.5], [9.408, 1.268, 13.664], [5.528, 9.51, 19.227], [9.475, 10.301, 15.482], [8.076, 10.778, 12.269], [2.105, 5.59, 17.599], [0.532, 7.587, 16.461], [1.822, 4.218, 15.834], [5.193, 5.41, 17.686], [7.809, 9.387, 13.891], [5.288, 0.459, 17.712], [1.407, 5.737, 12.001], [3.406, 8.588, 14.656]]}, "notes_on_the_results": {"known_limit": "Where our DFT code holds a lanthanide's 4f shell in the core, it uses pslibrary's PAW files with an added f projector. That projector was set by agreement with VASP, so a repeat in VASP isn't wholly independent. "}, "run_times": ["melt and quench of 2 cells with the learned potential PET-MAD, 64 runs (165 atoms): 2,279 to 7,648 s each on 4 vCPUs (AMD EPYC, Intel Xeon).", "r²SCAN relaxation in our DFT code, 127 runs (165 atoms): 363 to 1,879 s each on 16 vCPUs (AMD EPYC, Intel Xeon).", "HSE06 single point in our DFT code, 4 runs (165 atoms): 775 to 1,304 s each on 16 vCPUs (AMD EPYC, Intel Xeon)."]}